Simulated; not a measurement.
{"formula": "Cu2O", "space_group": "Pn-3m", "property": "a dopant's or impurity's charge states, levels and formation energy", "of": {"defect": "Ag on Cu's site"}, "series": ["Guests on Cu's site in Cu2O (Pn-3m)", "Ag on Cu's site in different crystals"], "results": {"r²SCAN": {"method": {"name": "r²SCAN supercell at one k-point, searched from several starting structures in PBEsol, corrected for its size, and set against HSE06's band edges, with the energies of the states that are stable or nearly so from a larger supercell of 120 atoms", "program": "VASP 6.6.1 for the supercells and the alignment of the band edges, and our DFT code for the host's permittivities, gap in HSE06 and competing phases, with our own scripts for the search, the relaxations and the size correction", "known_error": "As it's run here, against 33 measured levels of 4d and 5d metals on a site (21 in Si or Ge), this method was 0.18 eV off on average, or 14% of the gap (35% at worst), and mostly too high, where guessing mid-gap is 26% off. Any that it didn't find in the gap (5) count as at its edge. That passed our mark. The tests of the method as it's run here weren't blind: the calculation, and our rules for which values count, were refined after results on those cases had been seen, though nothing was fitted to them. Formation energies were checked only for 8 interstitial 3d metals in Si, and were 0.43 eV (16%) from measured ones on average, and mostly too low.", "formation_energies": "They are VASP's, all lowered by 0.03 eV, which is our DFT code's difference from it on single points at a charge of 0, each with its own elements. That is because VASP's PAW files here are lighter."}, "values": {"host_band_gap_in_HSE06_eV": 2.03, "stable_charges": [0], "transition_levels": [], "formation_energy_with_fermi_level_at_valence_band_top_eV": {"0": 0.49}, "formation_energy_with_fermi_level_in_mid_gap_eV": 0.49, "growth_for_these_energies": {"favours_the_defect": "most", "chemical_potentials_from_elements_at_0_K_eV": {"Ag": 0.0, "Cu": 0.0}, "in_equilibrium_with": ["the phases into which the crystal would decompose, in its place", "elemental Ag", "elemental Cu"]}}, "bader_charges": {"method": "Bader's partition of r²SCAN's density in our DFT code, on VASP's structures and spins, in units of e. They are usually much smaller than formal charges.", "by_the_cell's_charge": {"0": {"guest": 0.42, "atom_that_it_replaces": 0.57, "nearest_neighbours": [{"element": "O", "count": 2, "mean_charge": -1.12, "in_the_perfect_crystal": -1.15}]}}}, "second_code": {"method": "Our DFT code repeated the stable states in r²SCAN as single points on VASP's structures and spins, with its own PAW files and its own energies of the elements. It then searched each for a lower electronic state, with the spin free and the atoms held. The structures, the band edges, any change in a larger supercell and any hydrogen-like estimate are taken from the first calculation, so those aren't checked.", "formation_energy_from_the_elements_in_mid_gap": {"VASP_eV": 0.52, "dft_eV": 0.49, "difference_as_percent": -5.6}, "search_by_charge": {"0": "It found no state more than 0.05 eV lower."}}}, "HSE06": {"method": {"name": "HSE06 supercell at one k-point, with the atoms relaxed from where r²SCAN left them after a search in PBEsol, and corrected for its size, with r²SCAN's changes of energy in a larger supercell of 120 atoms", "program": "Our DFT code, after the semilocal runs in VASP 6.6.1, with our own scripts for the search, the relaxations and the size correction", "known_error": "As it's run here, against 33 measured levels of 4d and 5d metals on a site (21 in Si or Ge), this method was 0.12 eV off on average, or 10% of the gap (32% at worst), and mostly too high, where guessing mid-gap is 26% off. Any that it didn't find in the gap (6) count as at its edge. That passed our mark. The tests of the method as it's run here weren't blind: the calculation, and our rules for which values count, were refined after results on those cases had been seen, though nothing was fitted to them."}, "values": {"host_band_gap_eV": 2.03, "stable_charges": [0], "transition_levels": []}}, "DD-RSH-CAM": {"method": {"name": "DD-RSH-CAM supercell at one k-point, with the atoms relaxed from where r²SCAN left them after a search in PBEsol, and corrected for its size, with r²SCAN's changes of energy in a larger supercell of 120 atoms", "program": "Our DFT code, after the semilocal runs in VASP 6.6.1, with our own scripts for the search, the relaxations and the size correction", "known_error": "As it's run here, against 31 measured levels of 4d and 5d metals on a site (21 in Si or Ge), this method was 0.17 eV off on average, or 13% of the gap (32% at worst), and mostly too high, where guessing mid-gap is 25% off. Any that it didn't find in the gap (6) count as at its edge. That passed our mark. It gave no value for 2 more. The tests of the method as it's run here weren't blind: the calculation, and our rules for which values count, were refined after results on those cases had been seen, though nothing was fitted to them."}, "values": {"host_band_gap_eV": 2.34, "stable_charges": [0], "transition_levels": []}}}, "agreement": "The functionals r²SCAN, HSE06 and DD-RSH-CAM agree that this defect stays neutral, with no donor or acceptor level. These results aren't independent: the hybrids start from r²SCAN's structures and spins, or from each other's, and try no other charge, and r²SCAN takes HSE06's band edges.", "formation_energy_from_the_elements_in_mid_gap": {"about": "The guest comes from its element at 0 K, and any atom that it replaces returns to its own, so no compound limits their chemical potentials. The Fermi level is in the middle of HSE06's gap, and each method has its own lowest charge there. The elements have r²SCAN's structures and magnetic orders in each method, but for weak moments and moves worth under 0.05 eV, and any change that r²SCAN found in a larger supercell is added in each. Unless it's noted otherwise, the r²SCAN and rev-vdW-DF2 values are VASP's, shifted by our DFT code's difference from it on single points in r²SCAN. The HSE06 value comes from the same code and supercells as its levels, with no dispersion forces. The rev-vdW-DF2 value comes from single points in VASP on r²SCAN's structures and spins, at each charge within 0.5 eV of the lowest in r²SCAN. HSE06's and rev-vdW-DF2's formation energies haven't been checked against measurements.", "r²SCAN": {"program": "VASP, shifted towards our DFT code", "charge": 0, "energy_eV": 0.49}, "HSE06": {"program": "our DFT code", "charge": 0, "energy_eV": 0.79, "by_charge_with_fermi_level_at_valence_band_top_eV": {"0": 0.79}}, "rev-vdW-DF2": {"program": "VASP, shifted towards our DFT code", "charge": 0, "energy_eV": 0.6}, "agreement": {"on_the_sign": "they agree", "spread_eV": 0.3, "spread_as_percent_of_the_mean_size": 48}}, "explaining_quantities": {"about": "These are for the first supercell, and the charges that came out stable, except those whose energy is only an estimate. Each functional relaxes from the last one's structure, and stops once it's predicted to gain under 8 meV more (16 in r²SCAN, after its first step), so distances may be a few hundredths of an Å off its own minimum, or still the last one's. One k-point can split bonds that should be equal, by as much as 6% for a soft centre in a narrow gap, and so a splitting of that size doesn't show a real distortion. A guest's move off its site may be false too. Orbitals are Kohn–Sham ones at the supercell's one k-point, which misses the band edges, and count from that functional's own valence-band top with no correction for the cell's charge, so they aren't transition levels. The nearest atoms needn't all be bonded.", "host_band_edges_on_r²SCAN's_structure_with_the_mean_potentials_aligned": {"r²SCAN": {"valence_band_top_eV": 0.0, "conduction_band_bottom_eV": 0.79}, "HSE06": {"valence_band_top_eV": -0.82, "conduction_band_bottom_eV": 1.21}}, "host_static_permittivity_in_r²SCAN_principal_values": [9.2, 9.2, 9.2], "r²SCAN": {"moments_and_shares": "within VASP's atomic spheres", "nearest_atoms_of_the_replaced_atom_Å": {"O": [1.84, 1.84]}, "by_charge": {"0": {"nearest_atoms_Å": {"O": [2.11, 2.11]}, "guest_off_its_site_Å": 0.01, "largest_move_of_a_host_atom_Å": 0.27, "the_cell's_moment_μB": 0, "highest_filled_orbital": {"eV": -0.1, "percent_on_the_guest": 1}, "lowest_empty_orbital": {"eV": 1.14, "percent_on_the_guest": 3}}}}, "HSE06": {"moments_and_shares": "Hirshfeld's and Voronoi's, in our DFT code", "nearest_atoms_of_the_replaced_atom_Å": {"O": [1.84, 1.84]}, "by_charge": {"0": {"nearest_atoms_Å": {"O": [2.1, 2.1]}, "guest_off_its_site_Å": 0.0, "largest_move_of_a_host_atom_Å": 0.27, "the_cell's_moment_μB": 0, "highest_filled_orbital": {"eV": -0.11, "percent_on_the_guest": 1}, "lowest_empty_orbital": {"eV": 2.4, "percent_on_the_guest": 4}}}}, "DD-RSH-CAM": {"moments_and_shares": "Hirshfeld's and Voronoi's, in our DFT code", "nearest_atoms_of_the_replaced_atom_Å": {"O": [1.84, 1.84]}, "by_charge": {"0": {"nearest_atoms_Å": {"O": [2.11, 2.11]}, "guest_off_its_site_Å": 0.0, "largest_move_of_a_host_atom_Å": 0.27, "the_cell's_moment_μB": 0, "highest_filled_orbital": {"eV": -0.07, "percent_on_the_guest": 1}, "lowest_empty_orbital": {"eV": 2.75, "percent_on_the_guest": 4}}}}}, "structure": {"host": {"relaxed_in": "r²SCAN", "relaxed_by": "our DFT code", "origin_choice": 2, "cell": {"a": 4.247}, "sites": [["Cu", "4b", 0, 0, 0], ["O", "2a", 0.25, 0.25, 0.25]], "starting_structure": "a measured one from the Crystallography Open Database"}, "defect_in_r²SCAN": {"supercell_vectors_Å": [[0.0, -4.247, -8.493], [-8.493, 0.0, 4.247], [-4.247, 8.493, 0.0]], "the_16_nearest_atoms_from_the_guest_by_charge_Å": {"0": [["O", -1.22, -1.22, -1.21], ["O", 1.22, 1.21, 1.21], ["Cu", 2.1, 0.0, -2.11], ["Cu", -2.11, 2.1, -0.02], ["Cu", -2.1, -0.01, 2.11], ["Cu", 2.11, -2.11, 0.01], ["Cu", 0.0, 2.12, -2.13], ["Cu", 0.0, -2.13, 2.12], ["Cu", 0.06, 2.21, 2.2], ["Cu", -0.06, -2.21, -2.2], ["Cu", 2.22, 2.21, 0.05], ["Cu", 2.22, 0.05, 2.2], ["Cu", -2.22, -0.06, -2.2], ["Cu", -2.22, -2.21, -0.06], ["O", 3.15, -1.05, -1.05], ["O", -3.15, 1.04, 1.05]]}}}, "notes": {"on all the methods": ["Charges from +2 to −2 were calculated, in a supercell of 54 atoms whose images lie 9.5 Å apart. There, at one mean-value k-point, away from Γ, VASP relaxed 25 defect structures with PBEsol, and then, with r²SCAN, the best at each charge that the defect held. A relaxation stops, often at its first step in the second functional, once it is predicted to gain under 4 meV more in the first or 8 meV in the second (16 after its first step), and that gain is counted. One that runs out of steps may have up to 50 meV left. The size correction (after Kumagai and Oba) uses a static permittivity of 9.2. Of the structures in PBEsol, 12 began from random distortions, at a charge of 0. Where PBEsol left other forms near the best there, the lowest few were relaxed in r²SCAN too. That stage found no clearly lower state that is counted. Since the first supercell's size can decide between close structures, one more of them, at a charge of 0, was relaxed in r²SCAN in a larger one too. No clearly lower state came of that.", "An electron that might trap itself beside it wasn't sought.", "Only the nearest neighbours are listed, so longer bonds may be left out.", "Every value leaves out spin–orbit coupling, which in r²SCAN narrows the host's gap by 0.09 eV (11%).", "The host was relaxed with its symmetry kept. On a coarser k-mesh that both codes took, VASP's gap with the supercell's PAW files differs from our DFT code's in HSE06 by +0.007 eV (+0.4%), and in DD-RSH-CAM by +0.018 eV (+0.8%).", "DD-RSH-CAM's share of exact exchange comes from the electronic permittivity in r²SCAN, and wasn't made self-consistent. Fitted to the screening in the random-phase approximation on r²SCAN's bands, its inverse range is 1.37 Å⁻¹.", "The search can still miss a lower structure. In 91 settled defects of a random sample, twelve further random starting structures at each charge that they held lowered the least energy at some Fermi level by over 0.1 eV in 11, in r²SCAN's first supercell. The median of those falls was 0.4 eV (17% of the gap), and the largest 1.9 eV. Counting unstable charges too, 27 of 424 states fell by over 0.1 eV. This record's values include no such further random structures.", "To scale any error here, 0.1 eV is 4.9% of this crystal's gap in HSE06. The tests and other runs of ours that the methods' notes cite mostly used earlier builds of the programs."], "on r²SCAN": ["Aligned by the mean electrostatic potential, HSE06's valence-band top lies 0.82 eV below r²SCAN's, and its conduction-band bottom 0.42 eV above r²SCAN's, whose gap is 0.79 eV with the supercell's settings. Unless it is said below, a deep level stays put while those edges move, so its depth changes by that edge's shift.", "With r²SCAN, VASP also relaxed the states that are stable or nearly so in a larger supercell, of 120 atoms whose images lie 12.7 Å apart, and corrected them likewise. That changed their energies by +0.02 eV at 0. The results include those changes, while the structures are the first cell's. Any other charge takes the change of the nearest one that was repeated. Counting from the valence-band top, the first cell alone gave no level in the gap.", "The defect is neutral at every Fermi level, with no level in the gap.", "At a charge of 0, it has 2 O at 2.11 Å, where Cu had 2 O at 1.84 Å.", "These energies put the crystal 34 meV per atom above its competing phases of other formulas, so it is taken as level with them, which narrows the chemical potentials' range or fixes them.", "Where Ag has a partly filled d or f shell, its levels are less sure, since r²SCAN misplaces such a shell.", "O₂ is taken as no richer than at 1000 K and 1 bar, and all else is at 0 K.", "The supercell's shape and volume were held, and the strain around this Ag reaches its images, so the formation energies may be too high or too low.", "The chemical potentials rest on energies at 0 K in r²SCAN, by our DFT code, of the elements, the host and any competing phases, each relaxed within its symmetry and searched for lower magnetic states in small cells. Those phases were picked from lists of known and predicted crystals by earlier calculations and learned potentials' estimates, so one may have been missed. Unmeasured cells that seem to be only the host with a little of the guest weren't counted."], "on HSE06": ["Our DFT code then relaxed the perfect cell and one of the defect's structures in HSE06, on the same lattice. The perfect cell's atoms moved by up to 0.01 Å, which gained 0.01 eV, and the defect's structures were given the same moves beforehand. The valence-band top is the perfect cell's highest level, moved by HSE06's step from its k-point to the true top, and the gap of 2.0 eV is HSE06's by our DFT code.", "At each structure's end our DFT code searched for a lower electronic state, with the net spin free. The atoms were held in that search, so it can miss a state that is lower only once they have moved. For the states that count it found none more than 0.03 eV lower.", "With r²SCAN, VASP also relaxed the states that are stable or nearly so in a larger supercell, of 120 atoms whose images lie 12.7 Å apart, and corrected them likewise. That changed their energies by +0.02 eV at 0. HSE06 wasn't run in that cell, and its energies at those charges are given the same changes. Any other charge takes the change of the nearest one that was repeated.", "The defect is neutral at every Fermi level, with no level found in the gap. No positive state was found to be stable in the gap. No negative state was found to be stable in the gap.", "Counting from the valence-band top, the study from r²SCAN's energies, in the same gap, has no level in the gap.", "At a charge of 0, it has 2 O at 2.10 Å, where Cu had 2 O at 1.84 Å.", "The defect's own relaxation in HSE06 gained 0.01 eV at 0.", "Where Ag has a partly filled d or f shell, its levels are less sure, since its starting structures and spins come from semilocal functionals, and a hybrid too can misplace such a shell."], "on DD-RSH-CAM": ["Our DFT code then relaxed the perfect cell and one of the defect's structures in DD-RSH-CAM, on the same lattice. The perfect cell's atoms moved by up to 0.01 Å, which gained 0.01 eV, and the defect's structures were given the same moves beforehand. The valence-band top is the perfect cell's highest level, moved by DD-RSH-CAM's step from its k-point to the true top, and the gap of 2.3 eV is DD-RSH-CAM's by our DFT code. DD-RSH-CAM's share of exact exchange falls from 100% at short range to 12% at long range, which is the inverse of the crystal's electronic permittivity, and is half way between at 0.3 Å. In our tests DD-RSH-CAM gives Cu₂O its measured gap, but makes those of CuCl, CuBr and CuI 0.5 to 0.8 eV too wide.", "At each structure's end our DFT code searched for a lower electronic state, with the net spin held, since that search didn't finish in the perfect cell. The atoms were held in that search, so it can miss a state that is lower only once they have moved. For the states that count it found none more than 0.03 eV lower.", "With r²SCAN, VASP also relaxed the states that are stable or nearly so in a larger supercell, of 120 atoms whose images lie 12.7 Å apart, and corrected them likewise. That changed their energies by +0.02 eV at 0. DD-RSH-CAM wasn't run in that cell, and its energies at those charges are given the same changes. Any other charge takes the change of the nearest one that was repeated.", "The defect is neutral at every Fermi level, with no level found in the gap. No positive state was found to be stable in the gap. No negative state was found to be stable in the gap.", "Counting from the valence-band top, the study from r²SCAN's energies, in HSE06's gap of 2.0 eV, has no level in the gap.", "At a charge of 0, it has 2 O at 2.11 Å, where Cu had 2 O at 1.84 Å.", "The defect's own relaxation in DD-RSH-CAM gained 0.01 eV at 0.", "Where Ag has a partly filled d or f shell, its levels are less sure, since its starting structures and spins come from semilocal functionals, and a hybrid too can misplace such a shell."]}, "run_times": ["HSE06 single point, with a search for lower states, in our DFT code (54 atoms): 329 s on 8 vCPUs (AMD EPYC).", "HSE06 relaxation, with a search for lower states, in our DFT code, 2 runs (54 atoms): 165 to 556 s each on 8 vCPUs (AMD EPYC, Intel Xeon).", "HSE06 band edges of the host in our DFT code (6 atoms): 7 s on 16 vCPUs (AMD EPYC).", "DD-RSH-CAM single point, with a search for lower states, in our DFT code (54 atoms): 2,139 s on 8 vCPUs (AMD EPYC).", "DD-RSH-CAM relaxation, with a search for lower states, in our DFT code, 2 runs (54 atoms): 234 to 288 s each on 8 vCPUs (AMD EPYC, Intel Xeon).", "DD-RSH-CAM band edges of the host in our DFT code (6 atoms): 8 s on 16 vCPUs (AMD EPYC).", "HSE06 single point of a reference in our DFT code, 2 runs (1 atoms): 16 to 38 s each on 8 vCPUs (AMD EPYC).", "r²SCAN single point, with a search for lower states, in our DFT code, 2 runs (54 atoms): 101 to 105 s each on 8 vCPUs (Intel Xeon).", "r²SCAN single point of a reference in our DFT code, 2 runs (1 atoms): 4 s each on 8 vCPUs (AMD EPYC)."]}